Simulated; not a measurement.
{"formula": "K3PuF6", "space_group": "P2_1/c", "property": "magnetic ordering temperature, exchange couplings and magnons", "method": {"name": "r²SCAN+U (U = 1 eV on Pu) fit to collinear orders' energies, with a classical Monte Carlo", "program": "The DFT code and UppASD 6.0.2", "known_error": "Our tests had too few crystals with such spins to give its error."}, "notes": ["These values belong to the calculated collinear order, which may well not be the real one, and another order would have others.", "The couplings are from the energies of collinear orders, with the relaxed crystal held. 17 runs were made, in cells of up to 40 atoms. The k-meshes have 12 to 24 points.", "The remaining notes are on the crystal's structure and ground state.", "With spin–orbit coupling a gap in r²SCAN+U is usually too narrow, so it needn't be nearer the real one than the gap without.", "r²SCAN+U can choose the wrong magnetic order, or give one to a crystal that really has none."], "caution": "The crystal's structure or ground state is in some doubt; see the notes after the results.", "values": {"curie_temperature_K": null}, "structure": {"cell": {"a": 6.449, "b": 6.662, "c": 10.858, "beta": 123.48}, "sites": [["K", "2a", 0, 0, 0], ["K", "4e", 0.2135, 0.0541, 0.7334], ["Pu", "2d", 0.5, 0, 0.5], ["F", "4e", 0.162, 0.1746, 0.4551], ["F", "4e", 0.2285, 0.7279, 0.4106], ["F", "4e", 0.4017, 0.0786, 0.2695]], "relaxed_in": "r²SCAN+U (U = 1 eV on Pu)", "starting_structure": "a calculated one from the Alexandria database"}, "ground_state": {"method": "r²SCAN+U", "program": "dft", "energy_above_hull_meV_per_atom": 39, "magnetic_order": "ferromagnetic", "kind_of_order_is_decided_in_this_method": false}, "notes_on_the_results": {"notes": ["Because of the f moments of Pu, none of the figures below is given as a value.", "They are fitted to E = −Σ J e·e over pairs of unit vectors, so a positive J favours parallel spins. There are 6 couplings, out to 9.3 Å, which take in those of longer bonds. The fit has no separate term for one bond within that reach, at 9.27 Å, so its coupling is either missing or taken in by others. The fit misses the energies by 0.00 meV per spin, where those energies span 0.04 meV per spin. The spins are Pu 5.0 μB, by the orders' net moments. Spin–orbit coupling is left out, and the functional describes the f moments of Pu badly, so what follows may be far from the truth.", "No coupling reaches 0.01 meV, so its spins are as good as free, and there are no values.", "The remaining notes are on the crystal's structure and ground state.", "The ground state's moments on plutonium are the spins alone, without the orbital moments that spin–orbit coupling brings. The real moments on plutonium, and their order, may be quite different, or they may vanish.", "The magnetic order is undecided, since the lowest states are too close to rank with confidence."]}, "run_times": {"this_property": ["r²SCAN+U single point, 16 runs (spin-polarised): from 31 s (20 atoms, 24 k-points) to 2.0 min (40 atoms, 12 k-points) on 16 vCPUs, summing to 19 min.", "r²SCAN+U single point (20 atoms, 24 k-points, spin-polarised): 93 s on 4 vCPUs (Intel Xeon).", "Together these used 5.0 vCPU-hours."]}}